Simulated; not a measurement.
{"material": "amorphous SiO₂/largely crystalline HfO₂ with an oxide layer of 50% Sm and 50% V", "family": "dipole layers between amorphous silica and largely crystalline hafnia", "design": {"dopant": "Sm", "codopant": "V", "share": 50}, "added_cations_1e14_per_cm2": {"Sm": 3.63, "V": 3.63}, "method": "Learned potentials made this structure. NEP89 quenched the two films, and PET-MAD relaxed them, and then, with every mass set to 25 u, melted the middle of the stack at 5000 K, held it at 3200 K for 4.5 ps, cooled it to 1400 K in 9 ps and then to 100 K, and relaxed it. r²SCAN in our DFT code at 500 eV (PAW, Γ point, dipole correction) then relaxed it for up to 12 steps, towards 0.12 eV/Å. Atoms tagged 0 stayed where the potentials put them, and those tagged 2 moved as one body. The undoped stacks' and crystalline oxides' values were calculated beforehand in our DFT code, with the same PAW files. A threshold shift is the vacuum step of a blank, which is the same stack with a layer of HfO₂, less this stack's. The learned potential is poor for open 4f shells, so it melted Y in place of Sm, and only the DFT relaxation tells the two apart. There Sm is trivalent, with its 4f electrons held in the core, so their levels are left out of the gap.", "check_against_measurements": "This method missed its check: for six elements, differences between mean shifts were 0.32 V off, where 0.25 was allowed and predicting no change gives 0.44. That supports a large change's direction, and not its size. The other quantities are unchecked. No measured shift was compared for Sm. No measured shift was compared for V.", "limits": "There is no silicon channel, gate metal or fixed charge, and the layer was put at the interface by hand. The potentials have no explicit long-range electrostatics. PET-MAD's energies favour large dipoles more than r²SCAN's do, so it probably exaggerates differences between layers. The slab's free faces can set its gap. The melt's height is fixed by an assumed volume for each oxide, which the added thickness mostly repeats.", "note": "This is one small glass. Its step scatters from glass to glass by 0.6 to 1.2 V, depending on the layer, so only the mean of many is a prediction. A state's shares are as our DFT code divides it among the atoms, and another division would give other shares.", "caution": "Some of these results are doubtful; see the notes after them.", "zero_of_the_shifts": "The blank only adds HfO₂ to HfO₂, which should shift nothing, yet its vacuum step lies 0.26 ± 0.05 V from that of the stack with no layer, for an unknown cause. So the zero of these shifts is unsure by about that much, and those from the blank were mostly more negative than the measured ones. This layer's mean shift is negative from the blank and positive from the stack with no layer, so the calculation doesn't show which way it moves a threshold.", "threshold_shift_of_all_cells_V": {"mean": -0.241, "standard_error": 0.066, "cells": 127, "mean_from_the_stack_with_no_layer": 0.026}, "r2SCAN": {"vacuum_step_hafnia_less_silica_eV": -1.993, "slab_gap_eV": 1.477, "highest_filled_state_shares": {"Si": 0.03, "O": 0.95, "Hf": 0.0, "Sm": 0.01, "V": 0.0}, "lowest_empty_state_shares": {"Si": 0.01, "O": 0.26, "Hf": 0.01, "Sm": 0.01, "V": 0.72}, "threshold_shift_V": 0.14, "largest_force_left_eV_per_angstrom": 0.115, "dopants": {"Sm": {"effective_coordination_number": 4.65, "oxygen_bond_angstrom": 2.264, "share_of_its_oxygens_on_Si": 0.4, "share_of_its_oxygens_on_Hf": 0.55}, "V": {"effective_coordination_number": 3.8, "oxygen_bond_angstrom": 1.725, "share_of_its_oxygens_on_Si": 0.12, "share_of_its_oxygens_on_Hf": 0.69}}, "Si_O_Si_bridges": 43, "oxygens_on_one_Si": 10, "O_O_bonds": 0}, "structure_from_the_learned_potentials": {"cell_angstrom": [10.5, 10.5, 30.0], "elements": "Si Si Si O O O O O Si O O O O O O O O O Si O Si O O O Si O O O O O Si O Si O O Si Si O Si Si Si O O O Si O O O Si O O Si O Si Si O O O O O O O O Si O O O Si Si O Si Si Hf O O Hf Hf O Hf O O O O O O Hf O Hf O Hf Hf O O Hf Hf O O O O Hf O O Hf O O O O Hf Hf Hf O Hf O O O O O Hf O O O O O Hf O Hf Hf O Hf O O O Hf O Hf O O O O O Hf O O O O Sm O O O O Sm O V V O V O O O O V O O Sm O O O Sm", "tags": "101000110010010110110100101010110101100011110110011011010001100101011000122122212221121222221212122211121121112211112121112121221111222221211121111111111111111111111111", "positions_angstrom": [[4.716, 8.395, 11.44], [5.356, 6.507, 6.025], [5.449, 1.808, 9.38], [4.18, 5.397, 5.864], [1.628, 4.806, 5.792], [1.114, 8.47, 7.959], [4.872, 2.921, 10.377], [5.234, 4.632, 12.495], [8.049, 5.33, 6.237], [6.78, 2.412, 8.69], [8.102, 2.654, 14.664], [6.089, 2.103, 6.173], [2.906, 4.525, 8.088], [0.886, 5.066, 15.07], [0.042, 10.028, 6.16], [6.73, 1.331, 12.765], [4.404, 7.157, 12.409], [6.75, 5.894, 5.431], [2.801, 5.623, 9.291], [5.766, 9.35, 12.215], [1.043, 8.726, 6.367], [5.374, 7.979, 10.012], [2.514, 9.02, 5.807], [9.442, 9.755, 8.493], [0.757, 1.713, 9.653], [4.476, 9.098, 7.711], [3.287, 9.126, 11.139], [7.927, 3.803, 6.745], [1.393, 0.124, 12.488], [8.487, 1.21, 6.942], [0.279, 4.623, 10.468], [2.082, 0.817, 10.028], [0.017, 8.71, 9.117], [10.45, 4.662, 12.011], [3.513, 2.834, 6.151], [0.008, 1.09, 12.489], [7.8, 1.094, 13.946], [0.571, 7.324, 5.706], [4.574, 1.642, 6.524], [4.758, 7.742, 8.545], [4.184, 3.962, 11.392], [10.205, 1.352, 10.896], [5.843, 0.571, 10.334], [5.879, 6.371, 14.41], [0.358, 5.767, 6.145], [0.961, 3.286, 9.827], [0.748, 9.127, 10.481], [5.62, 6.753, 7.607], [9.351, 6.058, 8.671], [1.368, 5.764, 10.035], [9.306, 4.872, 9.752], [4.083, 9.208, 6.13], [3.834, 5.217, 10.443], [2.288, 5.947, 15.261], [9.804, 0.37, 7.364], [9.602, 7.432, 9.457], [4.896, 7.964, 5.406], [0.142, 5.61, 7.766], [4.504, 1.344, 8.129], [9.16, 0.575, 13.203], [3.442, 5.496, 14.235], [0.369, 1.413, 8.069], [4.37, 0.25, 5.706], [4.732, 5.908, 13.35], [9.456, 5.36, 5.41], [4.299, 1.122, 15.314], [3.315, 7.041, 8.711], [1.975, 10.027, 11.029], [5.624, 0.458, 11.951], [8.207, 6.273, 7.557], [3.06, 4.377, 6.465], [7.349, 2.369, 7.153], [6.511, 7.428, 19.352], [9.876, 5.154, 24.538], [6.379, 7.961, 24.593], [8.186, 10.047, 20.485], [1.129, 9.112, 24.162], [9.878, 10.404, 24.539], [8.126, 3.862, 24.167], [3.046, 0.989, 20.862], [1.128, 7.642, 22.772], [1.126, 5.118, 22.58], [2.876, 5.154, 24.534], [2.64, 9.986, 16.659], [2.969, 3.393, 12.242], [2.878, 1.279, 23.064], [7.329, 0.117, 15.084], [8.129, 9.111, 24.167], [6.374, 2.712, 24.594], [6.376, 1.275, 23.069], [1.127, 3.862, 24.162], [8.125, 2.391, 22.78], [6.372, 3.674, 20.737], [2.878, 6.528, 23.064], [8.124, 4.764, 20.486], [4.636, 10.368, 22.581], [4.163, 0.894, 12.379], [2.878, 7.964, 24.589], [4.633, 5.119, 22.582], [4.628, 3.862, 24.164], [0.627, 8.92, 18.725], [2.982, 6.308, 20.802], [1.045, 10.048, 20.407], [8.128, 7.641, 22.778], [4.796, 6.203, 19.001], [8.055, 0.72, 18.794], [8.126, 5.115, 22.584], [0.648, 5.046, 17.249], [9.839, 7.399, 19.266], [2.807, 2.304, 19.213], [4.63, 7.643, 22.776], [9.875, 1.276, 23.067], [1.221, 0.978, 19.042], [9.855, 3.662, 20.645], [9.566, 3.537, 16.76], [6.408, 6.218, 20.964], [8.127, 10.366, 22.584], [6.361, 2.262, 19.172], [6.377, 5.152, 24.541], [9.836, 0.9, 20.891], [4.579, 0.8, 18.576], [1.158, 3.572, 18.71], [1.126, 10.368, 22.58], [1.045, 8.595, 16.698], [9.88, 7.964, 24.59], [4.662, 10.127, 20.413], [4.631, 9.112, 24.165], [1.125, 2.391, 22.773], [1.041, 4.766, 20.548], [2.898, 8.93, 20.433], [6.293, 0.994, 20.8], [8.564, 5.936, 14.722], [6.379, 6.526, 23.068], [4.628, 2.393, 22.774], [9.877, 6.527, 23.066], [6.378, 10.402, 24.543], [2.879, 10.405, 24.533], [10.295, 6.93, 17.127], [2.875, 2.714, 24.588], [10.07, 9.732, 16.197], [4.631, 4.781, 20.471], [0.865, 6.013, 19.057], [9.878, 2.714, 24.591], [9.833, 6.196, 20.987], [9.84, 8.863, 20.795], [8.108, 9.744, 16.833], [4.839, 8.637, 18.929], [2.762, 2.138, 17.105], [2.823, 3.734, 20.701], [6.427, 8.94, 20.76], [2.83, 1.823, 13.605], [2.623, 7.587, 18.021], [3.458, 7.496, 19.368], [7.176, 6.262, 15.542], [4.635, 3.339, 18.961], [3.702, 0.778, 16.819], [7.961, 3.444, 18.824], [8.132, 8.648, 18.867], [1.941, 7.509, 15.235], [2.534, 5.37, 16.775], [7.847, 3.27, 16.39], [8.126, 6.14, 19.01], [6.863, 2.085, 16.99], [9.848, 2.173, 19.02], [0.542, 2.279, 13.454], [7.172, 7.62, 16.55], [6.903, 4.724, 16.442], [9.892, 4.148, 13.883]]}, "structure_after_r2SCAN": {"cell_angstrom": [10.5, 10.5, 30.0], "elements": "Si Si Si O O O O O Si O O O O O O O O O Si O Si O O O Si O O O O O Si O Si O O Si Si O Si Si Si O O O Si O O O Si O O Si O Si Si O O O O O O O O Si O O O Si Si O Si Si Hf O O Hf Hf O Hf O O O O O O Hf O Hf O Hf Hf O O Hf Hf O O O O Hf O O Hf O O O O Hf Hf Hf O Hf O O O O O Hf O O O O O Hf O Hf Hf O Hf O O O Hf O Hf O O O O O Hf O O O O Sm O O O O Sm O V V O V O O O O V O O Sm O O O Sm", "tags": "101000110010010110110100101010110101100011110110011011010001100101011000122122212221121222221212122211121121112211112121112121221111222221211121111111111111111111111111", "positions_angstrom": [[4.777, 8.326, 11.441], [5.356, 6.507, 6.025], [5.466, 1.77, 9.368], [4.18, 5.397, 5.864], [1.628, 4.806, 5.792], [1.114, 8.47, 7.959], [4.869, 2.869, 10.356], [5.331, 4.555, 12.433], [8.049, 5.33, 6.237], [6.78, 2.412, 8.69], [8.248, 2.312, 14.701], [6.089, 2.103, 6.173], [2.906, 4.525, 8.088], [1.032, 4.767, 15.069], [0.042, 10.028, 6.16], [6.911, 1.173, 12.722], [4.528, 7.098, 12.451], [6.75, 5.894, 5.431], [2.826, 5.615, 9.288], [5.829, 9.288, 12.191], [1.043, 8.726, 6.367], [5.414, 7.919, 10.005], [2.514, 9.02, 5.807], [9.442, 9.755, 8.493], [0.818, 1.687, 9.632], [4.476, 9.098, 7.711], [3.351, 9.064, 11.136], [7.927, 3.803, 6.745], [1.526, 0.069, 12.446], [8.487, 1.21, 6.942], [0.316, 4.6, 10.429], [2.143, 0.764, 9.97], [0.017, 8.71, 9.117], [10.527, 4.634, 11.984], [3.513, 2.834, 6.151], [0.128, 0.986, 12.458], [7.954, 0.796, 13.89], [0.571, 7.324, 5.706], [4.574, 1.642, 6.524], [4.758, 7.742, 8.545], [4.222, 3.922, 11.364], [10.293, 1.307, 10.89], [5.888, 0.53, 10.31], [5.97, 6.151, 14.47], [0.358, 5.767, 6.145], [1.014, 3.26, 9.815], [0.79, 9.101, 10.469], [5.62, 6.753, 7.607], [9.351, 6.058, 8.671], [1.39, 5.756, 10.021], [9.332, 4.858, 9.745], [4.083, 9.208, 6.13], [3.854, 5.196, 10.447], [2.406, 5.689, 15.232], [9.804, 0.37, 7.364], [9.605, 7.43, 9.463], [4.896, 7.964, 5.406], [0.142, 5.61, 7.766], [4.504, 1.344, 8.129], [9.331, 0.339, 13.152], [3.548, 5.325, 14.168], [0.369, 1.413, 8.069], [4.37, 0.25, 5.706], [4.843, 5.804, 13.331], [9.456, 5.36, 5.41], [4.563, 0.615, 15.359], [3.315, 7.041, 8.711], [2.052, 9.976, 10.977], [5.723, 0.391, 11.928], [8.207, 6.273, 7.557], [3.06, 4.377, 6.465], [7.349, 2.369, 7.153], [6.754, 6.961, 19.328], [10.135, 4.633, 24.574], [6.638, 7.44, 24.629], [8.43, 9.55, 20.538], [1.388, 8.591, 24.198], [10.137, 9.883, 24.575], [8.386, 3.341, 24.203], [3.332, 0.516, 20.907], [1.387, 7.121, 22.808], [1.385, 4.597, 22.616], [3.135, 4.634, 24.57], [2.839, 9.562, 16.751], [3.02, 3.349, 12.234], [3.137, 0.758, 23.1], [7.499, -0.273, 14.944], [8.389, 8.59, 24.203], [6.634, 2.191, 24.63], [6.636, 0.754, 23.105], [1.386, 3.341, 24.198], [8.384, 1.87, 22.816], [6.632, 3.175, 20.789], [3.137, 6.007, 23.1], [8.367, 4.288, 20.505], [4.895, 9.847, 22.617], [4.302, 0.884, 12.419], [3.138, 7.444, 24.625], [4.892, 4.598, 22.618], [4.887, 3.341, 24.2], [0.878, 8.475, 18.816], [3.217, 5.826, 20.826], [1.298, 9.579, 20.47], [8.387, 7.12, 22.814], [5.023, 5.733, 19.022], [8.199, 0.266, 18.882], [8.386, 4.594, 22.62], [0.901, 4.659, 17.269], [10.074, 6.946, 19.327], [3.08, 1.849, 19.245], [4.889, 7.122, 22.812], [10.134, 0.755, 23.102], [1.538, 0.507, 19.1], [10.103, 3.18, 20.612], [9.755, 3.206, 16.736], [6.654, 5.722, 20.969], [8.386, 9.845, 22.62], [6.607, 1.785, 19.236], [6.636, 4.631, 24.577], [10.087, 0.407, 20.903], [4.851, 0.341, 18.59], [1.454, 3.147, 18.685], [1.385, 9.846, 22.616], [1.198, 8.271, 16.789], [10.14, 7.443, 24.626], [4.916, 9.642, 20.458], [4.89, 8.591, 24.2], [1.384, 1.87, 22.809], [1.289, 4.29, 20.563], [3.145, 8.45, 20.485], [6.527, 0.509, 20.869], [8.608, 5.857, 14.936], [6.638, 6.005, 23.104], [4.887, 1.872, 22.81], [10.136, 6.006, 23.102], [6.637, 9.881, 24.579], [3.138, 9.884, 24.568], [10.526, 6.542, 17.194], [3.135, 2.193, 24.624], [10.212, 9.466, 16.416], [4.895, 4.312, 20.501], [1.11, 5.564, 19.091], [10.137, 2.193, 24.627], [10.09, 5.699, 21.024], [10.09, 8.372, 20.878], [8.129, 9.425, 16.872], [5.071, 8.183, 18.959], [3.041, 1.726, 17.116], [3.073, 3.259, 20.734], [6.675, 8.442, 20.785], [2.951, 1.808, 13.722], [2.842, 7.15, 18.072], [3.694, 7.033, 19.407], [7.167, 5.926, 15.701], [4.9, 2.886, 18.995], [3.948, 0.328, 16.849], [8.148, 3.013, 18.798], [8.403, 8.194, 18.922], [2.026, 7.237, 15.254], [2.744, 5.035, 16.701], [8.038, 2.871, 16.431], [8.388, 5.674, 19.044], [7.18, 1.561, 16.98], [10.109, 1.681, 18.929], [0.608, 2.167, 13.452], [7.079, 7.16, 16.873], [6.992, 4.267, 16.398], [9.874, 4.048, 13.855]]}, "notes_on_the_results": {"known_limit": "Where our DFT code holds a lanthanide's 4f shell in the core, it uses pslibrary's PAW files with an added f projector. That projector was set by agreement with VASP, so a repeat in VASP isn't wholly independent. "}, "run_times": ["melt and quench of 2 cells with the learned potential PET-MAD, 64 runs (168 atoms): 2,203 to 5,305 s each on 4 vCPUs (AMD EPYC, Intel Xeon).", "r²SCAN relaxation in our DFT code, 128 runs (168 atoms): 153 to 782 s each on 16 vCPUs (AMD EPYC, Intel Xeon).", "HSE06 single point in our DFT code, 4 runs (168 atoms): 536 to 917 s each on 16 vCPUs (AMD EPYC)."]}